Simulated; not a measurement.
{"formula": "La2Fe17C2", "space_group": "C2/m", "property": "orbital make-up of the electronic states", "method": {"name": "r²SCAN, with Löwdin's projections of the states", "program": "our DFT code", "known_error": "In our tests on 61 crystals, our DFT code and VASP agreed within 0.05 eV on a centre and 1 point on a share nine times in ten, but another choice of orbitals often changes a share by 10 to 60% of itself, and typically moves a centre by 0.1 eV, or by 0.3 for an early metal's d and 0.7 for a metal's p."}, "notes": ["Our DFT code projects the states on free atoms' orbitals, made orthogonal by Löwdin's method, and our own script averages over energy, so counts and shares are approximate.", "A shell's centre is the mean energy of the middle 80% of its filled states, over all its element's atoms, and its marks are the means around their 10% and 90% points. Its count includes its share of the bonds, so a formally empty shell has one too.", "Energies are from the Fermi level, and states are counted down to −12 eV, or −17 for La 5d and C 2p. A shell may have gaps between its marks, so its centre is a mean and needn't be a level. Weight in a distant band can pull a mark far out, and the centre too.", "Densities of states are of both spins, and are converged to about 5%, except beside narrow peaks and in dips. Those at the Fermi level are averaged over about 0.1 eV, so beside a steep edge they take in its tail.", "The rest of the states lies in shells that aren't named, such as most elements' outer s, or in no orbital, as between the atoms. Most metals' empty p shells aren't projected on, so their neighbours' counts and shares take in part of that weight.", "The d shell of La is wide enough to take in part of the neighbours' states, so its weight in the filled states and at the Fermi level can be too high.", "The f shell of La is empty in the free atom, so its count is mixed in from other states, and its weight in the filled states and at the Fermi level depends much on the projection.", "The remaining notes are on the crystal's structure and ground state.", "r²SCAN puts the magnetic metals Cr, Fe and Co too low in energy beside many of their compounds, so one that has been made can seem unstable, most of all where that element is among its competing phases.", "r²SCAN can give a metal moments that are too large, or that the real one lacks, and can choose the wrong order."], "values": {"filled_shells": {"La 5d": {"electrons_per_atom": 2.5, "centre_eV": -2.62, "lower_mark_eV": -6.8, "upper_mark_eV": -0.5}, "La 4f": {"electrons_per_atom": 0.2, "centre_eV": -1.85, "lower_mark_eV": -4.8, "upper_mark_eV": -0.3}, "Fe 3d": {"electrons_per_atom": 6.7, "centre_eV": -2.58, "lower_mark_eV": -4.5, "upper_mark_eV": -0.9}, "C 2p": {"electrons_per_atom": 3.4, "centre_eV": -4.56, "lower_mark_eV": -6.4, "upper_mark_eV": -1.6}}, "states_at_the_fermi_level_per_eV_per_atom": 0.53, "mean_states_per_eV_per_atom_in_ranges_from_the_fermi_level": {"−1.5 to 0 eV": 1.1, "−0.3 to 0 eV": 0.54, "0 to 0.3 eV": 0.58, "0 to 1.5 eV": 0.75}, "shares_at_the_fermi_level_percent": {"Fe 3d": 66, "La 5d": 9, "C 2p": 8, "La 4f": 1, "the rest": 17}, "states_at_the_fermi_level_per_eV_per_atom_of_its_element": {"La 5d": 0.48, "La 4f": 0.079, "Fe 3d": 0.43, "C 2p": 0.42}}, "structure": {"cell": {"a": 9.751, "b": 8.913, "c": 6.557, "beta": 98.42}, "sites": [["La", "4i", 0.3539, 0, 0.1721], ["Fe", "2a", 0, 0, 0], ["Fe", "4f", 0.25, 0.25, 0.5], ["Fe", "4h", 0, 0.2691, 0.5], ["Fe", "4i", 0.0966, 0, 0.4058], ["Fe", "4i", 0.337, 0, 0.648], ["Fe", "8j", 0.0988, 0.2408, 0.1583], ["Fe", "8j", 0.1434, 0.141, 0.7863], ["C", "4e", 0.25, 0.25, 0]], "relaxed_in": "r²SCAN", "starting_structure": "a guess, made by putting other elements into a known structure and scaling its cell"}, "ground_state": {"method": "r²SCAN", "program": "our DFT code", "energy_above_hull_meV_per_atom": 97, "magnetic_order": "ferromagnetic"}, "notes_on_the_results": {"notes": ["Within 1.5 eV of the Fermi level the density of states, per eV and atom and averaged over about 0.1 eV, is highest (1.77) at −1.35 eV. Within 1.5 eV of the Fermi level it is lowest (0.51) at −0.15 eV."]}, "run_times": {"this_property": ["Our DFT code, r²SCAN single point with density of states (21 atoms, 6×6×6 k-mesh, 10×10×10 k-mesh for the density of states, spin-polarised): 2.4 min on 16 vCPUs (AMD EPYC)."]}}